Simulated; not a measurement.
{"formula": "GdBiOSe2", "space_group": "P4/nmm", "property": "altermagnetism and spin splitting", "method": {"name": "r²SCAN+rVV10", "program": "dft", "known_error": "Its classing of a given order agreed with a second analysis for all 137 antiferromagnets in our tests, so it is as sure as the calculated order and structure."}, "notes": ["In the calculated order, spins are opposed in all of the Gd–Gd pairs at 3.61 Å and in none at 4.02 Å. The real crystal's pattern can be another.", "The values leave out spin–orbit coupling.", "The remaining notes are on the crystal's structure and ground state.", "The ground state's two gaps alone don't show whether spin–orbit coupling has inverted the bands.", "Without spin–orbit coupling, the gap in r²SCAN+rVV10 of a compound of Pb, Bi or Po can be far wider than the real one, as it is in PbTe and Bi₂Te₃.", "With spin–orbit coupling a gap in r²SCAN+rVV10 is usually too narrow, unless the bands are inverted, so it needn't be nearer the real one than the gap without.", "r²SCAN+rVV10 can choose the wrong magnetic order, or give one to a crystal that really has none."], "values": {"is_altermagnet": false, "largest_spin_moment_within_a_sphere_μB": 6.86}, "structure": {"origin_choice": 2, "cell": {"a": 4.017, "c": 14.632}, "sites": [["Gd", "2c", 0.25, 0.25, 0.0762], ["Bi", "2c", 0.25, 0.25, 0.6388], ["O", "2a", 0.75, 0.25, 0], ["Se", "2c", 0.25, 0.25, 0.4003], ["Se", "2c", 0.25, 0.25, 0.8192]], "relaxed_in": "r²SCAN+rVV10", "starting_structure": "a calculated one from the Open Quantum Materials Database"}, "ground_state": {"method": "r²SCAN+rVV10", "program": "dft", "energy_above_hull_meV_per_atom": 40, "magnetic_order": "antiferromagnetic"}, "notes_on_the_results": {"notes": ["It isn't an altermagnet, since an inversion takes one spin's atoms to the other's, which makes the two spins' bands the same at every k-point. None of the orders that were searched is one."]}}